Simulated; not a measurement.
{"formula": "K2NaNpF6", "space_group": "P2_1/c", "property": "magnetic ordering temperature, exchange couplings and magnons", "method": {"name": "r²SCAN+U (U = 1 eV on Np) fit to collinear orders' energies, with a classical Monte Carlo", "program": "The DFT code and UppASD 6.0.2", "known_error": "Our tests had too few crystals with such spins to give its error."}, "notes": ["These values belong to the calculated collinear order, which may well not be the real one, and another order would have others.", "The couplings are from the energies of collinear orders, with the relaxed crystal held. 17 runs were made, in cells of up to 40 atoms. The k-meshes have 16 to 36 points.", "The Curie–Weiss temperature is much rougher than an ordering temperature, and can have the wrong sign where couplings compete.", "With the same couplings, quantum spins S would have mean-field and Curie–Weiss temperatures (S + 1)/S times as large as these classical ones.", "With a U the couplings and magnons may still be too strong. Classical spins order too low, which can hide that in the temperature.", "The remaining notes are on the crystal's structure and ground state.", "The ground state's moments on neptunium are the spins alone, without the orbital moments that spin–orbit coupling brings. The real moments on neptunium, and their order, may be quite different, or they may vanish.", "With spin–orbit coupling a gap in r²SCAN+U is usually too narrow, so it needn't be nearer the real one than the gap without.", "r²SCAN+U can choose the wrong magnetic order, or give one to a crystal that really has none."], "caution": "The crystal's structure or ground state is in some doubt; see the notes after the results.", "structure": {"cell": {"a": 6.149, "b": 6.448, "c": 10.701, "beta": 124.69}, "sites": [["K", "4e", 0.2389, 0.0536, 0.7554], ["Na", "2a", 0, 0, 0], ["Np", "2d", 0.5, 0, 0.5], ["F", "4e", 0.1453, 0.2053, 0.4416], ["F", "4e", 0.2538, 0.7028, 0.4513], ["F", "4e", 0.3507, 0.0467, 0.2493]], "relaxed_in": "r²SCAN+U (U = 1 eV on Np)", "starting_structure": "a calculated one from the Alexandria database"}, "values": {"curie_temperature_K": null}, "ground_state": {"method": "r²SCAN+U", "program": "dft", "energy_above_hull_meV_per_atom": 67, "magnetic_order": "ferromagnetic", "kind_of_order_is_decided_in_this_method": false}, "notes_on_the_results": {"notes": ["Because of the f moments of Np, none of the figures below is given as a value.", "They are fitted to E = −Σ J e·e over pairs of unit vectors, so a positive J favours parallel spins. There are 6 couplings, out to 8.9 Å, which take in those of longer bonds. Of the couplings, 2 are too small to tell from none, and taken as none. The fit has no separate term for one bond within that reach, at 8.91 Å, so its coupling is either missing or taken in by others. The fit misses the energies by 0.00 meV per spin, where those energies span 0.07 meV per spin. The spins are Np 4.0 μB, by the orders' net moments. Spin–orbit coupling is left out, and the functional describes the f moments of Np badly, so what follows may be far from the truth.", "The chief couplings in meV, each with the first atom's number of such neighbours: Np–Np 0.00 (2 at 6.15 Å), +0.01 (4 at 6.25 Å), +0.01 (4 at 6.28 Å), +0.01 (2 at 6.45 Å).", "All of one atom's couplings add up to: Np +0.09 meV.", "In the model this order is stable against every small turn, so no spiral, canting or other order lies lower.", "In a classical Monte Carlo (UppASD) it orders at 0.27 K, against 0.34 K in mean field. The Curie–Weiss temperature is +0.34 K for these classical spins.", "Magnons, by UppASD's linear spin-wave theory without anisotropy: their band is 0.07 meV wide, and the stiffness D of ħω = Dq² is 0.28 meV Å², the geometric mean of three principal values that run from 0.19 to 0.35. That is an exchange stiffness A of 0.00 pJ/m.", "The remaining notes are on the crystal's structure and ground state.", "The magnetic order is undecided, since the lowest states are too close to rank with confidence.", "The gap depends on the order: in r²SCAN+U and on the same k-points, another state, with opposed spins and no net moment, has a gap that is 0.08 eV wider."]}, "run_times": {"this_property": ["r²SCAN+U single point, 16 runs (spin-polarised): from 17 s (20 atoms, 36 k-points) to 1.9 min (40 atoms, 18 k-points) on 16 vCPUs, summing to 18 min.", "r²SCAN+U single point (20 atoms, 36 k-points, spin-polarised): 2.0 min on 4 vCPUs (Intel Xeon).", "UppASD, classical Heisenberg Monte Carlo temperature scan with the model's ground state and spin waves (2 spins and 12 couplings per cell, supercells of some thousands of spins): 25 s on 16 vCPUs (AMD EPYC).", "Together these used 5.2 vCPU-hours."]}}